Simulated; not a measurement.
{"formula": "RbNpWO6", "space_group": "Imma", "property": "magnetic ordering temperature, exchange couplings and magnons", "method": {"name": "r²SCAN+U (U = 1 eV on Np and 3 eV on W) fit to collinear orders' energies, with a classical Monte Carlo", "program": "The DFT code and UppASD 6.0.2", "known_error": "Our tests had too few crystals with such spins to give its error."}, "notes": ["The couplings are from the energies of collinear orders, with the relaxed crystal held. 14 runs were made, in cells of up to 36 atoms. The k-meshes have 18 to 27 points.", "The Curie–Weiss temperature is much rougher than an ordering temperature, and can have the wrong sign where couplings compete.", "With the same couplings, quantum spins S would have mean-field and Curie–Weiss temperatures (S + 1)/S times as large as these classical ones.", "With a U the couplings and magnons may still be too strong. Classical spins order too low, which can hide that in the temperature.", "The remaining notes are on the crystal's structure and ground state.", "The ground state's moments on neptunium are the spins alone, without the orbital moments that spin–orbit coupling brings. The real moments on neptunium, and their order, may be quite different, or they may vanish.", "With spin–orbit coupling a gap in r²SCAN+U is usually too narrow, so it needn't be nearer the real one than the gap without.", "r²SCAN+U can choose the wrong magnetic order, or give one to a crystal that really has none."], "caution": "Some of these results are doubtful; see the notes after them.", "structure": {"cell": {"a": 7.407, "b": 7.807, "c": 10.776}, "sites": [["Rb", "4e", 0, 0.25, 0.6], ["Np", "4a", 0, 0, 0], ["W", "4c", 0.25, 0.25, 0.25], ["O", "4e", 0, 0.25, 0.2959], ["O", "4e", 0, 0.25, 0.9277], ["O", "16j", 0.2057, 0.0769, 0.129]], "relaxed_in": "r²SCAN+U (U = 1 eV on Np and 3 eV on W)", "starting_structure": "a calculated one from the Alexandria database"}, "values": {"neel_temperature_K": null}, "ground_state": {"method": "r²SCAN+U", "program": "dft", "energy_above_hull_meV_per_atom": 70, "magnetic_order": "antiferromagnetic"}, "notes_on_the_results": {"notes": ["Because of the f moments of Np, none of the figures below is given as a value.", "They are fitted to E = −Σ J e·e over pairs of unit vectors, so a positive J favours parallel spins. There are 6 couplings, out to 7.8 Å, which take in those of longer bonds. The fit misses the energies by 0.02 meV per spin, where those energies span 2.1 meV per spin. So large a misfit could hide weak couplings that matter, so the results are rough. The spins are Np 2.0 μB, by the orders' net moments. Spin–orbit coupling is left out, and the functional describes the f moments of Np badly, so what follows may be far from the truth.", "The chief couplings in meV, each with the first atom's number of such neighbours and how their spins lie: Np–Np −0.20 (2 at 3.90 Å, opposed), +0.37 (4 at 6.54 Å, parallel), +0.16 (2 at 7.41 Å, parallel), −0.17 (4 at 7.61 Å, opposed), +0.02 (4 at 7.61 Å, opposed), +0.15 (2 at 7.81 Å, parallel).", "All of one atom's couplings add up to: Np +3.11 meV. In such a sum each counts as positive where it favours this order. In the model, parallel spins lie 0.99 meV per spin above this order, with the structure held.", "In the model this order is stable against every small turn, so no spiral, canting or other order lies lower.", "In a classical Monte Carlo (UppASD) it orders at 9.7 K, against 12 K in mean field. The Curie–Weiss temperature is +4.4 K for these classical spins.", "Magnons, by UppASD's linear spin-wave theory without anisotropy: their band is 4.6 meV wide, and long waves travel at 1.2 km/s in the fastest direction and 0.87 in the slowest.", "The remaining notes are on the crystal's structure and ground state.", "The ground state's band edges weren't searched for again with spin–orbit coupling, so its gap with that may be too wide."]}, "run_times": {"this_property": ["r²SCAN+U single point, 12 runs (36 atoms, spin-polarised): from 24 s to 77 s (both of those: 18 k-points) on 16 vCPUs, summing to 9.6 min.", "r²SCAN+U single point, 2 runs (18 atoms, 3×3×3 k-mesh, spin-polarised): 56 to 64 s each on 4 vCPUs (Intel Xeon).", "UppASD, classical Heisenberg Monte Carlo temperature scan with the model's ground state and spin waves (4 spins and 36 couplings per cell, supercells of some thousands of spins): 24 s on 16 vCPUs (AMD EPYC).", "Together these used 2.8 vCPU-hours."]}}